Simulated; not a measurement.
{"title": "On bare bixbyite Y₂O₃(111), one Y atom takes 3 Me₂amd", "sort": "removal by an acid", "process": "A model of a step in thermal atomic layer etching. Materials and reagents are varied systematically, so this pair needn't be a known or workable etch.", "surface": "bare bixbyite Y₂O₃(111). The reacting atom is one of the top Y atoms, chosen for its low coordination. It starts with 5 O as neighbours.", "notation": "Each energy is that of its equation's right side less the left, so it's negative where energy is released. What isn't in square brackets is a gas. Me₂amd is N,N'-dimethylacetamidinate.", "series": [{"series": "On oxides, a metal atom takes 3 Me₂amd", "what_changes": "the surface", "here": "bare bixbyite Y₂O₃(111)"}, {"series": "On the (111) face of a bixbyite oxide, a metal atom takes 3 Me₂amd", "what_changes": "the compound", "here": "Y₂O₃"}, {"series": "On bare bixbyite Y₂O₃(111), one Y atom takes 3 of an anionic ligand", "what_changes": "the ligand", "here": "Me₂amd"}, {"series": "On bare bixbyite Y₂O₃(111), one Y atom takes one Me₂amd after another", "what_changes": "their number", "here": 3}, {"series": "On oxides, a metal atom takes as many Me₂amd as its valence", "what_changes": "the surface", "here": "bare bixbyite Y₂O₃(111)"}], "method": {"slab": "The slab was cut from the bulk crystal, with 3 trilayers, of which the lowest is held. Its back is bare and relaxed. For this record DFT relaxed all but the 40 held atoms of the slab's 120 (Y₄₈O₇₂), in a periodic cell of 14.97 by 14.97 Å at 120° (1.94 nm²) that is 27.5 Å high.", "dft": "Plane-wave PAW DFT in our DFT code, with a cutoff of 570 eV (around which the plane waves fade out), the Γ point alone, Gaussian smearing of 0.02 eV and a dipole correction. Each gas is one molecule in a box, at the same cutoff. Structures were converged on r²SCAN+rVV10's own forces, to 0.03 eV/Å unless a doubt says otherwise, by our optimiser, in which a learned potential only chooses the next point. Each energy is then a single point with a search for lower electronic states, magnetic ones included. The values in HSE06-D3(BJ), rev-vdW-DF2, RPBE and ωB97M-V are such single points on r²SCAN+rVV10's structures, and not those methods' own minima or saddles. RPBE has no dispersion term, so can put a state that dispersion binds, as it does a large adsorbed molecule, far too high.", "search": "Each changed surface was searched with the potential PET-MAD-S 1.6, learned from r²SCAN without spin, with D3(BJ) added, in 480 relaxations from random starts, short hot dynamics, ligands placed anew, hops of anions and hops of protons. Only forms in which every ligand is whole and bonded to the reacting atom, and no other metal atom has moved by over 1.6 Å, were counted. Those counts include a deeper search, from new starts and with more moves of anions, for the surface without its Y atom and with 3 H in its place. The vacancy was also searched without the limit on moves, which gained 0.1 eV at most. Molecules' shapes and spins were searched with the learned potential OrbMol-v2. DFT relaxed the lowest one or few of each, and its own lowest is given. A lower form may exist.", "crystal": "The bulk crystal is Y₂O₃ in the space group Ia-3, relaxed in r²SCAN+rVV10, with a 3×3×3 mesh of k-points."}, "known_errors": ["This sort missed our check against whether acetylacetone etches oxide powders continuously, a little or not at all, which tests only an order. Over 9 cases, the energy of an atom's whole removal from one flat face in r²SCAN+rVV10 put 7 of 20 like pairs (35%) in the measured order, where the mark was 75% and chance gives 50%. So these energies alone don't tell which oxides an acid etches. No other acid was tested. Split afterwards, 4 of 6 pairs of one valence were right, but only 3 of the other 14. The likely reason is that these energies lack the entropy of the gas that is used up, and so favour a metal that takes more ligands.", "A search with twice the effort and another seed led DFT to a form of one of the changed surfaces over 0.1 eV lower in 11 of 46 repeated cases (by up to 1.33 eV). Those repeats were made without any deeper search. On halides, slabs with 1.5 to 2.1 times the atoms changed 12 cases' energies by 0.076 eV on average (2.1% of their mean size), and by at most 0.22. VASP, on the same structures and where it found the same total moments, changed 26 cases' energies by 0.035 eV on average (1.3% of their mean size), and by at most 0.18. A finer k-mesh changed 24 cases' energies by 0.007 eV on average (0.2% of their mean size), and by at most 0.08.", "With two or more ligands on the atom, one search alone can miss a far lower form. ", "Molecules and crystals passed our check of the changes between like cases, against measured or tabulated enthalpies, which include the vibrations that these energies lack. r²SCAN+rVV10's mean errors, with their shares of the enthalpies' mean size, were 0.17 eV (5%) for 19 sublimations of halides, 0.10 eV (9%) for 13 gaseous dimers and adducts, 0.31 eV (33%) for 9 gas reactions that each exchange two to four F for Cl (half of it from InF₃ alone) and 0.33 eV (35%) for 4 reactions that form gaseous acetylacetonates. In the first two groups its values mostly lie above the enthalpies. On r²SCAN+rVV10's structures the four shares were 4, 8, 50 and 52% in HSE06-D3(BJ); 11, 10, 39 and 46% in rev-vdW-DF2; 43, 42, 41 and 53% in RPBE; 4, 5, 35 and 24% in ωB97M-V.", "Energies are electronic ones, extrapolated to no smearing, with no zero-point, thermal or entropy terms and no spin–orbit coupling. They hold for this slab and coverage, and the slab's size wasn't varied for this case.", "These are differences between minima. No barrier was calculated, nor any decomposition of the ligands, and each gas is the one written molecule, though some would condense or form larger ones."], "values": [{"quantity": "energy of the whole removal from this site", "definition": "[the starting surface] + 3 H(Me₂amd) → [the surface without its Y atom and with 3 H in its place] + Y(Me₂amd)₃", "eV": {"r²SCAN+rVV10": 0.78, "HSE06-D3(BJ)": 0.79, "rev-vdW-DF2": 0.79, "RPBE": 0.78, "ωB97M-V": 0.82}, "agreement": "The 4 methods with dispersion agree on the sign, and span 0.04 eV, or 5% of r²SCAN+rVV10's value. RPBE, without dispersion, has the same sign as r²SCAN+rVV10."}, {"quantity": "energy of the whole removal from the bulk crystal", "definition": "[one Y atom's share of the bulk crystal] + 3 H(Me₂amd) → Y(Me₂amd)₃ + 1.5 H₂O", "eV": {"r²SCAN+rVV10": 2.19, "HSE06-D3(BJ)": 2.19, "rev-vdW-DF2": 2.04, "RPBE": 1.67, "ωB97M-V": 2.2}, "agreement": "The 4 methods with dispersion agree on the sign, and span 0.16 eV, or 7% of r²SCAN+rVV10's value. RPBE, without dispersion, has the same sign as r²SCAN+rVV10."}], "notes": ["In 144 relaxations, from the site as it was prepared, the potential found no minimum for the Y atom with 2 Me₂amd on it, or for a state on the way to it. Most often a ligand was no longer bonded to the reacting atom. So the values that need it aren't given.", "In 144 relaxations, from the site as it was prepared, the potential found no minimum for the Y atom with 3 Me₂amd on it, or for a state on the way to it. Most often a ligand was no longer bonded to the reacting atom. So the values that need it aren't given."], "states": {"about": "All of these are r²SCAN+rVV10's, unless a key names another method. An atom's number is its place in the cell, and a bonded neighbour is any atom within about 1.3 times the sum of the covalent radii. A slab's gap and edges are those of the whole thin slab at its k-points, surface states and underside included, so they aren't the material's own. Where a molecule has no bound empty level, its LUMO is a state of its box. The dipole is the whole cell's, and is positive where its positive end is on top. Numbers differ from state to state. Positions are those of the reacting atom, its ligands and their bonded neighbours, or of the atoms around a vacancy, with the vacuum along +z.", "each": [{"state": "the starting surface", "formula": "Y₄₈O₇₂", "bonded_neighbours_Å": {"Y106": "O115 2.18, O80 2.20, O111 2.24, O109 2.24, O88 2.40"}, "bonds_that_tie_it_to_the_surface_Å": {"Y106": [2.18, 2.2, 2.24, 2.24, 2.4]}, "bader_charges_e": {"Y106": 2.19}, "gap_eV": {"r²SCAN+rVV10": 3.51, "HSE06-D3(BJ)": 4.38}, "band_edges_from_the_vacuum_eV": {"r²SCAN+rVV10": {"highest_filled": -5.7, "lowest_empty": -2.19}, "HSE06-D3(BJ)": {"highest_filled": -6.37, "lowest_empty": -1.99}}, "dipole_e_Å": 0.0, "positions_Å": "O80 9.28 3.36 11.06; O88 9.46 0.75 12.39; Y106 9.36 3.00 13.22; O109 7.29 2.23 13.59; O111 9.39 5.20 13.59; O115 11.37 2.33 13.72"}, {"state": "H(Me₂amd)", "formula": "C₄H₁₀N₂", "other_starts_relaxed_by_dft_lie_higher_by_eV": [0.05], "bonded_neighbours_Å": {"H1": "N2 1.00"}, "bader_charges_e": {"H1": 0.39, "N6": -1.24}}, {"state": "the surface without its Y atom and with 3 H in its place", "formula": "Y₄₇H₃O₇₂", "other_starts_relaxed_by_dft_lie_higher_by_eV": [0.07, 0.17], "bonded_neighbours_Å": {"H120": "O108 0.97", "H121": "O110 0.96", "H122": "O114 0.96", "O80": "Y60 2.18, Y53 2.19, Y68 2.25", "O108": "H120 0.97, Y106 2.28, Y99 2.29", "O88": "Y99 2.20, Y68 2.22, Y103 2.22", "O114": "H122 0.96, Y103 2.25, Y98 2.29", "O110": "H121 0.96, Y104 2.28, Y101 2.30"}, "gap_eV": {"r²SCAN+rVV10": 3.47, "HSE06-D3(BJ)": 4.33}, "dipole_e_Å": 0.17, "positions_Å": "O80 9.27 3.40 10.96; O88 9.50 0.53 12.39; O108 7.21 2.18 13.59; O110 9.44 5.61 14.13; O114 11.70 2.14 14.16; H120 8.04 2.54 13.25; H121 9.41 4.77 14.59; H122 11.26 2.61 14.87"}, {"state": "Y(Me₂amd)₃", "formula": "YC₁₂H₂₇N₆", "bonded_neighbours_Å": {"Y1": "N21 2.35, N2 2.35, N32 2.35, N36 2.36, N17 2.36, N6 2.36, C19 2.78, C4 2.78, C34 2.78"}, "bader_charges_e": {"Y1": 2.23, "N2": -1.33, "N6": -1.33, "N17": -1.33, "N21": -1.33, "N32": -1.33, "N36": -1.33}, "homo_lumo_gap_eV": {"r²SCAN+rVV10": 4.07, "HSE06-D3(BJ)": 4.41}, "positions_Å": "Y1 10.15 10.04 10.07; N2 9.20 11.58 11.57; C3 8.47 12.82 11.71; C4 9.61 10.92 12.65; C5 9.31 11.43 14.03; N6 10.28 9.79 12.41; C7 10.77 8.97 13.49; H8 7.54 12.70 12.27; H9 9.05 13.61 12.21; H10 8.21 13.19 10.72; H11 9.73 12.43 14.16; H12 9.71 10.78 14.81; H13 8.23 11.52 14.17; H14 11.32 8.13 13.06; H15 11.47 9.50 14.15; H16 9.98 8.55 14.12; N17 12.02 11.25 9.32; C18 12.55 12.57 9.06; C19 12.75 10.16 9.11; C20 14.17 10.19 8.58; N21 12.15 9.00 9.39; C22 12.85 7.76 9.20; H23 13.45 12.80 9.65; H24 12.80 12.74 8.00; H25 11.80 13.31 9.33; H26 14.24 9.59 7.67; H27 14.84 9.74 9.31; H28 14.51 11.20 8.37; H29 12.18 6.93 9.47; H30 13.16 7.59 8.16; H31 13.75 7.67 9.83; N32 8.54 8.41 9.51; C33 7.95 7.15 9.85; C34 8.12 9.08 8.43; C35 7.03 8.53 7.56; N36 8.73 10.24 8.20; C37 8.39 11.05 7.06; H38 6.87 7.22 10.05; H39 8.09 6.38 9.08; H40 8.42 6.77 10.76; H41 7.33 7.56 7.14; H42 6.77 9.19 6.74; H43 6.13 8.34 8.15; H44 9.04 11.93 7.05; H45 8.52 10.54 6.10; H46 7.35 11.42 7.09"}, {"state": "H₂O", "formula": "H₂O", "bonded_neighbours_Å": {"H1": "O2 0.96"}, "bader_charges_e": {"H1": 0.57, "O2": -1.14}}]}, "run_times": ["r²SCAN+rVV10 relaxation in our DFT code, with the learned potential PET-MAD choosing the steps, 7 runs (120 to 122 atoms): 65 to 153 s each on 16 vCPUs (AMD EPYC, Intel Xeon).", "r²SCAN+rVV10 single point in our DFT code, with a search for lower electronic states, 7 runs (120 to 122 atoms): 119 to 267 s each on 16 vCPUs (AMD EPYC).", "search for low forms with the learned potential PET-MAD and D3(BJ), 6 runs (120 to 136 atoms): 1,573 to 3,117 s each on 16 vCPUs (AMD EPYC, Intel Xeon).", "search for low forms with the learned potential PET-MAD and D3(BJ) (120 atoms): 2,345 s on 32 vCPUs (AMD EPYC).", "rev-vdW-DF2 single point in our DFT code, with a search for lower electronic states, 3 runs (120 to 122 atoms): 70 to 82 s each on 16 vCPUs (AMD EPYC).", "RPBE single point in our DFT code, with a search for lower electronic states, 3 runs (120 to 122 atoms): 60 to 105 s each on 16 vCPUs (AMD EPYC, Intel Xeon).", "HSE06-D3(BJ) single point in our DFT code, with a search for lower electronic states, 3 runs (120 to 122 atoms): 18 to 21 s each on one H200.", "ωB97M-V single point in our DFT code, with a search for lower electronic states, 2 runs (120 to 122 atoms): 44 to 51 s each on one H200.", "search for a molecule's low forms with the learned potential OrbMol-v2, 3 runs (3 to 46 atoms): 8 to 307 s each on 8 vCPUs (AMD EPYC).", "r²SCAN+rVV10 relaxation of a molecule in our DFT code, with the learned potential OrbMol-v2 choosing the steps, 4 runs (3 to 46 atoms): 14 to 171 s each on 16 vCPUs (AMD EPYC, Intel Xeon).", "r²SCAN+rVV10 single point of a molecule in our DFT code, with a search for lower electronic states, 3 runs (3 to 16 atoms): 32 to 47 s each on 8 vCPUs (AMD EPYC).", "rev-vdW-DF2 single point of a molecule in our DFT code, with a search for lower electronic states, 2 runs (3 to 16 atoms): 18 to 47 s each on 8 vCPUs (AMD EPYC).", "RPBE single point of a molecule in our DFT code, with a search for lower electronic states, 2 runs (3 to 16 atoms): 11 to 29 s each on 8 vCPUs (AMD EPYC).", "HSE06-D3(BJ) single point of a molecule in our DFT code, with a search for lower electronic states, 2 runs (16 to 46 atoms): 27 to 277 s each on 16 vCPUs (AMD EPYC, Intel Xeon).", "ωB97M-V single point of a molecule in our DFT code, with a search for lower electronic states (16 atoms): 129 s on 16 vCPUs (AMD EPYC).", "ωB97M-V single point in our DFT code, with a search for lower electronic states (122 atoms): 59 s on one H100.", "r²SCAN+rVV10 single point of a molecule in our DFT code, with a search for lower electronic states (46 atoms): 155 s on 16 vCPUs (Intel Xeon 6975P-C).", "rev-vdW-DF2 single point of a molecule in our DFT code, with a search for lower electronic states (46 atoms): 50 s on 16 vCPUs (AMD EPYC).", "RPBE single point of a molecule in our DFT code, with a search for lower electronic states (46 atoms): 39 s on 16 vCPUs (AMD EPYC).", "a run of our DFT code that needed more memory (46 atoms): 469 s on 16 vCPUs (Intel Xeon).", "ωB97M-V single point of a molecule in our DFT code, with a search for lower electronic states (46 atoms): 38 s on one H100.", "HSE06-D3(BJ) single point of a molecule in our DFT code, with a search for lower electronic states (3 atoms): 20 s on 8 vCPUs (AMD EPYC).", "ωB97M-V single point of a molecule in our DFT code, with a search for lower electronic states (3 atoms): 66 s on 8 vCPUs (AMD EPYC).", "r²SCAN+rVV10 single point of the bulk crystal in our DFT code, with a search for lower electronic states (40 atoms): 28 s on 16 vCPUs (AMD EPYC).", "rev-vdW-DF2 single point of the bulk crystal in our DFT code, with a search for lower electronic states (40 atoms): 12 s on 16 vCPUs (AMD EPYC).", "RPBE single point of the bulk crystal in our DFT code, with a search for lower electronic states (40 atoms): 16 s on 16 vCPUs (AMD EPYC).", "HSE06-D3(BJ) single point of the bulk crystal in our DFT code, with a search for lower electronic states (40 atoms): 26 s on one H200.", "ωB97M-V single point of the bulk crystal in our DFT code, with a search for lower electronic states (40 atoms): 66 s on one H200."]}